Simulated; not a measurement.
{"formula": "GeAsSe", "space_group": "Pnna", "property": "self-trapping of a carrier as a small polaron", "of": {"carrier": "electron"}, "method": {"name": "r²SCAN+rVV10 supercell at one k-point, searched from several distortions in PBEsol, with the carrier's self-interaction avoided by taking its energy from an orbital of the distorted, neutral cell and its forces from a run with a twentieth of it", "program": "VASP 6.6.1, with our DFT code for the permittivities", "known_error": "In 34 cases in oxides and halides, of which only three were free holes, it agreed with measurement on whether a carrier traps itself."}, "notes": ["A starting distortion around a single atom was calculated for Ge, and for no other element.", "The remaining notes are on the crystal's structure and ground state.", "The gap in r²SCAN+rVV10 is typically 20 to 30% too narrow, by our tests."], "values": {"trapping_energy_eV": 0.0}, "structure": {"cell": {"a": 5.085, "b": 10.188, "c": 11.907}, "sites": [["Ge", "4c", 0.25, 0, 0.2343], ["Ge", "4d", 0.7052, 0.25, 0.25], ["As", "8e", 0.0785, 0.5855, 0.8688], ["Se", "8e", 0.0716, 0.6566, 0.39]], "relaxed_in": "r²SCAN+rVV10", "starting_structure": "a measured one from the Crystallography Open Database"}, "ground_state": {"method": "r²SCAN+rVV10", "program": "our DFT code", "energy_above_hull_meV_per_atom": 0, "magnetic_order": "none"}, "notes_on_the_results": {"notes": ["The supercell has 48 atoms, and its images lie 10.2 Å apart. In that cell, at one mean-value k-point, away from Γ, VASP relaxed five starting distortions with PBEsol, in which none bound the electron, and then the likeliest of them with r²SCAN+rVV10. In r²SCAN+rVV10, at that k-point, the undistorted cell's lowest empty orbital is 41% on Ge, 33% on As and 26% on Se, counting only what lies within spheres about the atoms, which would miss much of it if it is s-like.", "No self-trapped electron was found. From the likeliest starting structure it spread too far to count as localised in both functionals, even when the forces that it exerts on the atoms were artificially increased. So the trapping energy is given as 0. A large polaron, wider than the cell, isn't ruled out."]}, "run_times": {"this_property": ["Our DFT code, r²SCAN single point (24 atoms, 16 k-points): 13 s on 4 vCPUs (AMD EPYC).", "Our DFT code, r²SCAN single point (24 atoms, 72 k-points): 9 s on 16 vCPUs (AMD EPYC).", "Our DFT code, r²SCAN single point with band energies, 3 runs (24 atoms, 16 k-points): from 11 s (bands at 36 k-points) to 13 s (bands at 52 k-points) on 16 vCPUs (AMD EPYC), summing to 36 s.", "Our DFT code, r²SCAN DFPT Γ-point phonons, permittivity and Born charges with their ground state (24 atoms, 36 k-points, further k-points of its own for the field's response): 2.3 min on 16 vCPUs (AMD EPYC)."]}}